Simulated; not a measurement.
{"formula": "Ca2CoSi2O7", "space_group": "P-42_1m", "property": "Bader charges", "method": {"name": "r²SCAN+U (U = 2.3 eV on Co), with Bader's analysis of the density", "program": "our DFT code", "known_error": "In our tests on over 100 crystals, our DFT code's and VASP's mean charges of an element differed by 0.01 e in the median, and by about 0.3 e at most, in perchlorates, where our DFT code's match a calculation with all the electrons."}, "notes": ["Sites are numbered by element in the order of the structure's list, and are given only where an element's atoms differ by 0.05 e or more.", "A Bader charge is not an oxidation state: in a salt it's usually smaller, and in an alloy it also counts how the atoms share the space.", "Our own script averages the atoms' charges, and gives any maximum of the density on a bond between two like atoms of a non-metal or metalloid to those atoms.", "The remaining notes are on the crystal's structure and ground state.", "In our tests on oxides, the gap in r²SCAN with a U missed measured ones by 0.5 eV on average, and was about as often too wide as too narrow.", "r²SCAN+U can choose the wrong magnetic order, or give one to a crystal that really has none."], "values": {"mean_charges_e": {"Ca": 1.66, "Co": 1.38, "Si": 3.3, "O": -1.61}, "charges_of_unlike_sites_e": {"O1": -1.71, "O2": -1.64, "O3": -1.58}, "mean_basin_volumes_Å3": {"Ca": 12.5, "Co": 10.7, "Si": 2.9, "O": 16.0}}, "structure": {"cell": {"a": 7.832, "c": 5.003}, "sites": [["Ca", "4e", 0.1692, 0.6692, 0.4992], ["Co", "2a", 0, 0, 0], ["Si", "4e", 0.3592, 0.8592, 0.0699], ["O", "2c", 0, 0.5, 0.8147], ["O", "4e", 0.3571, 0.8571, 0.7506], ["O", "8f", 0.0817, 0.1863, 0.7755]], "relaxed_in": "r²SCAN+U (U = 2.3 eV on Co)", "starting_structure": "a calculated one from the Materials Project"}, "ground_state": {"method": "r²SCAN+U", "program": "our DFT code", "energy_above_hull_meV_per_atom": 15, "magnetic_order": "antiferromagnetic"}, "run_times": {"this_property": ["Our DFT code, r²SCAN+U single point with Bader charges (24 atoms, 128 k-points, spin-polarised): 23 s on 16 vCPUs (AMD EPYC)."]}}